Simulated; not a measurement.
{"formula": "Sc6FeS2", "space_group": "P-62m", "property": "magnetic ordering temperature, exchange couplings and magnons", "method": {"name": "r²SCAN linear response, with a classical Monte Carlo", "program": "The DFT code and UppASD 6.0.2"}, "notes": ["The spins are turned slightly, with all the electrons free to relax, and the energy is mapped on E = −Σ J e·e over pairs of unit vectors, so a positive J favours parallel spins.", "The Curie–Weiss temperature is much rougher than an ordering temperature, and can have the wrong sign where couplings compete.", "A coupling's neighbours are the number of such pairs that an atom of its first site has, on average.", "An element's sites are numbered as they come in the structure.", "The remaining notes are on the crystal's structure and ground state.", "r²SCAN can give a metal moments that are too large, or that the real one lacks, and can choose the wrong order."], "structure": {"cell": {"a": 7.241, "c": 3.7}, "sites": [["Sc", "3f", 0.4047, 0, 0], ["Sc", "3g", 0.7502, 0, 0.5], ["Fe", "1a", 0, 0, 0], ["S", "2d", "1/3", "2/3", 0.5]], "relaxed_in": "r²SCAN", "starting_structure": "a calculated one from the Alexandria database"}, "values": {"curie_temperature_K": 287, "mean_field_temperature_K": 435, "curie_weiss_temperature_K": 435, "model_keeps_the_order": true, "magnon_bandwidth_meV": 244, "spin_wave_stiffness_meV_Å2": 676, "exchange_stiffness_pJ_per_m": 2.8, "mean_spins_with_what_they_induce_μB": {"Fe": 1.74}, "chief_couplings": [{"pair": "Fe–Fe", "distance_Å": 3.7, "neighbours": 2, "J_meV": 39.4}, {"pair": "Fe–Fe", "distance_Å": 7.24, "neighbours": 6, "J_meV": 4.0}, {"pair": "Fe–Fe", "distance_Å": 7.4, "neighbours": 2, "J_meV": -3.0}, {"pair": "Fe–Fe", "distance_Å": 8.13, "neighbours": 12, "J_meV": 0.42}, {"pair": "Fe–Fe", "distance_Å": 11.1, "neighbours": 2, "J_meV": 3.1}]}, "ground_state": {"method": "r²SCAN", "program": "dft", "energy_above_hull_meV_per_atom": 154, "magnetic_order": "ferromagnetic"}, "notes_on_the_results": {"notes": ["In this calculation it is a metal. The moment on Sc2 (0.16 μB) counts as induced, and not as a spin. Induced moments are by Hirshfeld's partitioning.", "All of one atom's couplings add up to: Fe +112 meV. The model fades them out between 12 and 24 Å, and each sum is of the faded ones, though the chief couplings are given whole.", "In the model this order is stable against every small turn, so no spiral, canting or other order lies lower.", "The magnons are from linear spin-wave theory without anisotropy. Their stiffness is the geometric mean of three principal values that run from 590 to 870 meV Å². The higher magnons would be broadened by the electrons' spin flips.", "The response is on a k-mesh of 637 points, with a smearing of 0.1 eV.", "A metal's distant couplings converge slowly. In our test on 142 metals of up to 16 atoms, by the force theorem, a k-mesh 1.5 times as fine, with the couplings faded out by 36 Å, changed the mean-field temperature by a median 1%. It changed those stiffnesses and magnon speeds that we would give as values by a median 3%, and one in ten by over 14%, and it reversed the order's stability against small turns in 9 of the metals."]}, "run_times": {"this_property": ["r²SCAN single point (9 atoms, 128 k-points, spin-polarised, light settings): 26 s on 4 vCPUs (Intel Xeon).", "r²SCAN single point with exchange couplings (9 atoms, 637 k-points, spin-polarised): 24 min on 8 vCPUs (Intel Xeon).", "UppASD, classical Heisenberg Monte Carlo temperature scan with the model's ground state and spin waves (1 spin and 168 couplings per cell, supercells of some thousands of spins): 2.5 min on 2 vCPUs (Intel Xeon).", "Together these used 3.3 vCPU-hours."]}}